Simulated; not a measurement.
{"formula": "Zn2TeSe", "space_group": "I-42d", "property": "point defect", "of": {"defect": "N on Se's site"}, "method": {"name": "HSE06 supercell at one k-point, with the atoms held where r²SCAN+rVV10 left them after a search in PBEsol, and corrected for its size", "program": "VASP 6.6.1, with our DFT code for the band gap and the permittivities, and pydefect 0.10.1 for the correction", "known_error": "Only two deep acceptors' levels were checked, which were 0.06 and 0.13 eV deeper than measured."}, "notes": ["Charges from +1 to −1 were calculated, in a supercell of 48 atoms whose images lie 11.0 Å apart. There, at one mean-value k-point, away from Γ, VASP relaxed nine defect structures with PBEsol, and then, with r²SCAN+rVV10, the best at each charge that the defect held. A relaxation stops, often at its first step in the second functional, once it is predicted to gain under 4 meV more in the first or 8 meV in the second, and that gain is counted. One that runs out of steps may have up to 50 meV left. The size correction (after Kumagai and Oba) uses a static permittivity of 10.0.", "Only the nearest neighbours are listed, so longer bonds may be left out.", "A shallow level's depth isn't the hybrid's own, since the model takes its mass and permittivity from the study in r²SCAN.", "The remaining notes are on the crystal's structure and ground state.", "The gap in r²SCAN+rVV10 is typically 20 to 30% too narrow, by our tests.", "With spin–orbit coupling a gap in r²SCAN+rVV10 is usually too narrow, so it needn't be nearer the real one than the gap without."], "caution": "Some of these results are doubtful; see the notes after them.", "values": {"host_band_gap_eV": 2.28, "stable_charges": [0, -1], "transition_levels": [{"charges": "0/-1", "above_valence_band_eV": 0.06, "below_conduction_band_eV": 2.23, "kind": "shallow acceptor"}]}, "structure": {"cell": {"a": 5.861, "c": 11.712}, "sites": [["Zn", "8d", 0.274, 0.25, 0.125], ["Te", "4a", 0, 0, 0], ["Se", "4b", 0, 0, 0.5]], "relaxed_in": "r²SCAN+rVV10", "starting_structure": "a calculated one from the Alexandria database"}, "ground_state": {"method": "r²SCAN+rVV10", "program": "our DFT code", "energy_above_hull_meV_per_atom": 14, "magnetic_order": "none"}, "notes_on_the_results": {"notes": ["VASP then ran HSE06 on two of the defect's structures and on the perfect cell, with the atoms held. Those are the states that were stable in r²SCAN or might become so, and the hybrid hasn't tested any other charge. The valence-band top is the perfect cell's highest level, moved by r²SCAN's step from its k-point to the true top, and the gap of 2.3 eV is HSE06's by our DFT code. These values leave out spin–orbit coupling, which narrows the ground state's gap by 0.19 eV.", "As the Fermi level rises through the gap, the defect's charge goes from 0 to −1. (0/−1) is shallow: no deeper state of its hole was found, and a hydrogen-like model with a calculated band mass of 0.4 free-electron masses binds it by roughly 0.055 eV. No positive state was found to be stable in the gap.", "Counting from the valence-band top, the study from r²SCAN+rVV10's energies, in the same gap, has (0/−1) shallow, about 0.055 eV from the valence-band top by a hydrogen-like model.", "At a charge of −1, it has 4 Zn at 1.97 Å, where Se had 4 Zn at 2.46 Å.", "In HSE06 some of the charge is in a band at a charge of 0, so that state is left out.", "These further numbers aren't settled. A state at a charge of 0 isn't counted, since some of the charge is in a band. If it is counted, then by HSE06's own states, at 0 and −1, (0/−1) lies 0.12 eV above the valence-band top. The energy of so spread a hole depends on the cell. At its one k-point, the perfect crystal's highest filled level lies 0.17 eV below the valence-band top, and the hole gains up to 0.11 eV by exchange with itself.", "The remaining notes are on the crystal's structure and ground state.", "An estimate puts this formula's other structure higher. It rests on a stored DFT result in our DFT code's r²SCAN, shifted by a fit to the scale of our DFT code's r²SCAN+rVV10. Only the shift depends on a structure that a learned potential relaxed."]}, "run_times": {"this_property": ["Our DFT code, r²SCAN single point, 2 runs (8 atoms): 8 s (75 k-points) and 12 s (200 k-points) on 4 vCPUs (AMD EPYC).", "Our DFT code, r²SCAN single point with band energies, 3 runs (8 atoms): from 9 s (75 k-points, bands at 13 k-points) to 35 s (75 k-points, bands at 49 k-points) on 4 vCPUs, summing to 61 s.", "Our DFT code, HSE06 single point with band energies (8 atoms, 75 k-points, bands at 1 k-point): 37 s on 16 vCPUs (AMD EPYC).", "Our DFT code, r²SCAN DFPT Γ-point phonons, permittivity and Born charges with their ground state (8 atoms, 75 k-points, 7×7×7 k-mesh for the density and further k-points of its own for the field's response): 44 s on 16 vCPUs (AMD EPYC).", "pydefect, finite-size charge corrections, 9 runs: 2 to 3 s each on 4 vCPUs, summing to 19 s.", "Its runs, timed or not, include those on the perfect crystal, and the semilocal search for the defect's structures."]}}